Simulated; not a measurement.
{"formula": "RbAgSe4", "space_group": "P2_12_12_1", "property": "lattice thermal conductivity", "of": {"temperature_K": 600}, "method": {"name": "the phonons' Boltzmann equation with three-phonon, four-phonon and isotope scattering, and wave-like tunnelling between branches, on forces from r²SCAN+rVV10", "program": "The DFT code, phono3py 4.13 and FourPhonon 1.3, with our own scripts for the force constants", "known_error": "In our tests near 300 K, some in PBEsol, crystals that were too anharmonic for this method or had imaginary modes came out at 0.3 to 4 times the measured value."}, "notes": ["An element's sites are numbered in the order in which the structure lists them.", "Wavevectors q are in the reciprocal axes of the conventional cell.", "The remaining notes are on the crystal's structure and ground state.", "r²SCAN+rVV10 puts Cu's and Ag's filled d levels too high, so such a compound's gap is typically 0.6 to 1.1 eV too narrow, and can close."], "caution": "Some of these results are doubtful; see the notes after them.", "structure": {"cell": {"a": 5.765, "b": 8.852, "c": 13.274}, "sites": [["Rb", "4a", 0.1654, 0.055, 0.3388], ["Ag", "4a", 0.0353, 0.1349, 0.0661], ["Se", "4a", 0.0873, 0.5799, 0.9227], ["Se", "4a", 0.1301, 0.6825, 0.6153], ["Se", "4a", 0.135, 0.3626, 0.8168], ["Se", "4a", 0.1917, 0.8617, 0.1034]], "relaxed_in": "r²SCAN+rVV10", "starting_structure": "a measured one from the Crystallography Open Database"}, "values": {"conductivity_W_per_m_K": null}, "ground_state": {"method": "r²SCAN+rVV10", "program": "dft", "energy_above_hull_meV_per_atom": 0, "magnetic_order": "none"}, "notes_on_the_results": {"notes": ["The conductivity isn't settled, since in displacements as large as thermal motion's at 600 K the cubic forces are 36.9% of the harmonic ones, and we trust force constants of the lattice at rest only up to 30%. The fitted force constants give no imaginary phonon.", "Its phonons' widths are on average 12.9% of their frequencies, where we trust this perturbation theory only up to 8%. Without four-phonon scattering, whose calculated rates are unsure once they are so high, the mean width would be 7.1%. The solution itself came to 0.27 W/(m K), as a mean over directions. That and the figures below may be far off, and count as no values. In our tests, crystals that were too anharmonic mostly came out at 0.4 to 0.9 times their measured conductivities, but CuI at 4 times. The force constants were fitted to the forces in 70 randomly displaced supercells, with Born charges found by perturbation theory with r²SCAN.", "By direction, the solution came to 0.34 W/(m K) along a, 0.25 along b and 0.23 along c.", "The heat capacity is 1.46 MJ/(m³ K). In displacements as large as classical thermal motion's, the cubic forces are 37% of the harmonic ones. The strongest bonds set that figure, which says little of a loosely held atom. Over all the modes, most of which carry little heat, the phonons' widths are on average 12.9% of their frequencies, and would be 7.1% without four-phonon scattering. Four-phonon collisions make 19% of the scattering of those that carry the heat.", "Half of the heat is carried by phonons below 20 cm⁻¹, and nine tenths below 48, in a spectrum that reaches 252 and whose widest gap runs from 165 to 216. Half is carried by free paths of over 5.9 nm, in modes that hold 0.51% of the heat capacity. Half is carried by phonons that are faster than 1.3 km/s, and half by those that live longer than 4.3 ps. These medians follow whichever modes still carry the heat, so more scattering can raise them.", "By frequency, in steps of 10 cm⁻¹ from zero, the shares of the heat are 12, 36, 29, 9, 4, 3 and 2%, with 4% above 70. By branch, counted from the lowest at each wavevector, the first 6 carry 24, 25, 23, 4, 5 and 2%, and the other 66 together 17%.", "These are the 8 modes with the largest shares of the heat on this mesh of 315 wavevectors, each with its number of equivalent wavevectors, its frequency, speed and lifetime, and their joint share: branch 3 at q = (1/9, 0, 1/5), ×4, 22 cm⁻¹, 2.5 km/s, 5.7 ps, 3.5%; branch 3 at q = (1/9, 0, 0), ×2, 20 cm⁻¹, 2.8 km/s, 6.7 ps, 3.4%; branch 3 at q = (0, 1/7, 1/5), ×4, 18 cm⁻¹, 2.2 km/s, 7.2 ps, 3.2%; branch 2 at q = (0, 0, 1/5), ×2, 8 cm⁻¹, 1.5 km/s, 28 ps, 2.9%; branch 2 at q = (1/9, 1/7, 1/5), ×8, 16 cm⁻¹, 1.4 km/s, 7.7 ps, 2.8%; branch 3 at q = (0, 0, 1/5), ×2, 12 cm⁻¹, 2.4 km/s, 10 ps, 2.7%; branch 3 at q = (1/9, 1/7, 0), ×4, 23 cm⁻¹, 2.4 km/s, 4.4 ps, 2.5%; branch 3 at q = (0, 1/7, 0), ×2, 13 cm⁻¹, 2.3 km/s, 8.3 ps, 2.2%. The modes nearest Γ also stand for the longer waves that the mesh misses, so their shares, and those of the lowest frequencies, depend on the mesh. The four-phonon rates are sampled at random, so the lifetime and share of a mode that is scattered mostly that way can be far off.", "It would be 12% higher without four-phonon scattering, the same with one isotope of each element, and the same by relaxation times, which treat every collision as resisting the flow. Tunnelling between modes gives 53% of it, or 0.14 W/(m K), which is left out of the shares of the heat above. Our own correction for the longest sound waves, which phono3py's mesh samples poorly, gives 8% of the conductivity. In grains of 100 nm, whose walls scatter every phonon, it is 0.26 W/(m K), or 96% as much. That includes 0.14 W/(m K) of tunnelling, which was calculated again with the walls' scattering added to the modes' widths. Of the heat in those grains, tunnelling aside, half is carried below 22 cm⁻¹ and nine tenths below 51, and the lowest three branches carry 69%. With tunnelling, the conductivity within such a grain is 0.33 W/(m K) along a, 0.24 along b and 0.22 along c. Tunnelling isn't calculated again for the mean values without four-phonon scattering and with one isotope of each element, but is held at 0.14 W/(m K).", "By the fitted force constants, the lowest optical mode at Γ is 24 cm⁻¹, with 61% of its kinetic energy on Se (21% on Se1 and 19% on Se4), 22% on Ag and 17% on Rb; and the lowest mode of the waves that double the cell, at q = (0, 0, 1/2), is 16 cm⁻¹, moving the atoms mostly along a, with 63% of its kinetic energy on Se (17% on Se1 and 17% on Se4), 22% on Ag and 15% on Rb. Under 40 cm⁻¹ the fit can be off by tens of cm⁻¹, and can hide a weak instability. A mode can be low because its atoms are heavy, so these shares needn't show which atom is held most loosely.", "At 600 K its phonons are strongly damped. Heat then also shifts their frequencies, which is left out, and can change the value by a third or more.", "A separate calculation of its harmonic spectrum, by frozen waves, found no imaginary mode at its own wavevectors."]}, "run_times": {"this_property": ["Drawing of randomly displaced supercells: 3 s on 4 vCPUs (AMD EPYC).", "r²SCAN+rVV10 single point, 74 runs: from 13 s (72 atoms, 3 k-points) to 1.8 min (120 atoms, 2×2×2 k-mesh) on 16 vCPUs, summing to 44 min.", "r²SCAN DFPT permittivity and Born charges with their ground state (24 atoms, 36 k-points, further k-points of its own for the field's response): 2.2 min on 16 vCPUs (AMD EPYC).", "phono3py and FourPhonon, phonon Boltzmann transport with three-phonon scattering and randomly sampled four-phonon processes, after a fit of force constants to given forces (24 atoms, 315 three-phonon q-points): 7.3 min on 16 vCPUs (Intel Xeon).", "Together these used 14 vCPU-hours."]}}